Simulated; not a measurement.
{"material": "amorphous Al₁O₁.₂₉N₀.₁₄ on GaSb", "family": "amorphous insulators on silicon, germanium and other cubic channels", "design": {"channel": "GaSb", "host": "Al", "guest": null, "share": 0.3, "nitrogen": 0.1}, "what": "one periodic stack of amorphous Al₁O₁.₂₉N₀.₁₄ and GaSb(001), with two interfaces", "formula": "Al78Ga48N12O111Sb40", "method": "A stack is periodic, with two abrupt interfaces on GaSb(001), and has no native oxide, interlayer, hydrogen or fixed charge. Both of the channel's faces end in Ga. The insulator has just enough extra anions to take the electrons of the faces' cut bonds. The insulator was melted and quenched between the faces by the learned potential PET-MAD, with every mass set to 25 u, under restraints that keep the channel whole, its back bonds free of anions, the anions apart and the film unpolarised. Then r²SCAN relaxed it for up to about eight steps at one k-point, with the channel's inner planes held, and lined up the two sides by the potentials at their atoms. The insulator's edges are medians over 6 cells of the glass alone, which PET-MAD quenched and r²SCAN relaxed. They are from PBE0 with 1/ε∞ of exact exchange, in one snapshot of PET-MAD's zero-point and 300 K vibrations. The channel's edges are HSE06's at r²SCAN's lattice, with the valence edge raised as spin–orbit coupling raises r²SCAN's. The code is our DFT code, but for the channel's lattice and spin–orbit shift and the glass's ε∞, which are VASP's.", "check_against_measurements": {"summary": "This method failed its check, against internal photoemission from one group on 12 channels and photoemission from seven groups on silicon. Between channels, a change in the insulator's conduction edge over the channel's valence edge was 0.68 eV off (root mean square), where 0.5 was allowed and predicting no change gives 0.70. A change of insulator was 0.69 eV off for electrons, against 0.64, and 0.87 for holes, against 0.92. Without silica, both were about twice as far off as predicting no change. Against internal photoemission, the conduction edges of insulators other than silica lay 0.5 eV too low on silicon, on average, and 0.5 eV too high on germanium. Barriers for holes were 0.7 eV too high on average, and Al₂O₃'s and HfO₂'s on silicon 0.9 to 2.3 eV too high. Nine of the alloy channels weren't compared, SiGe among them. The channel's gap, which the barrier for electrons subtracts, is unchecked, as are the density, the permittivity and the bonds.", "properties": {}}, "caveats": ["The potential feels no long-range field, and it sets where the ions near the interface end up, and so the interface's dipole. Melting eight pairs again in r²SCAN moved their mean barriers by up to 0.7 eV, and the standard errors leave that out.", "A stack has a gap if r²SCAN gives it over 0.3 eV at its one k-point. The others are averaged in, and the mean is unsound if they are the majority.", "By our own rule, a cell is partly crystallised if its cations' strongest Bragg peak is over half a perfect crystal's. Glassy ones have 0.15 to 0.4 of it, and some lie between.", "The hybrid's gaps of these glasses can miss those of real films by about 2 eV either way. Silica's is 9.9 eV against a measured 8.9 (Afanas'ev and Stesmans, 2000)."], "against_photoemission": "This very pair wasn't compared. In the check's Al₂O₃ on GaSb, the insulator's conduction edge over the channel's valence edge is within 0.1 eV of one group's measured value, and the barrier for holes is 1.14 eV above what follows from that group's gap of the insulator. Nitrogen moves the valence edge, and this design may miss by another amount.", "this_stack": {"electron_barrier_ev": 2.347, "hole_barrier_ev": 3.617, "r2scan_gap_at_one_k_point_ev": 0.89}, "mean_of_all_stacks": {"electron_barrier_ev": 2.209, "hole_barrier_ev": 3.754, "percent_with_a_gap": 100.0}, "partly_crystallised": false, "strongest_bragg_peak_of_the_cations": 0.177, "mean_atom_of_the_channel_faces": {"bonds_to_insulator_anions": 2.0, "bonds_to_insulator_cations": 0.312, "bonds_along_the_face": 0.0, "share_with_under_four_bonds": 0.062}, "largest_force_left_ev_angstrom": 0.026, "quench_ps": 14.1, "structure_from_learned_potential": {"lattice_angstrom": [[12.272, 0.0, 0.0], [0.0, 12.272, 0.0], [0.0, 0.0, 33.006]], "sites_fractional": [["Ga", 0.982, 0.9928, 0.4578], ["Ga", 0.255, 0.2759, 0.4636], ["Ga", 0.9846, 0.4457, 0.472], ["Ga", 0.3132, 0.7761, 0.4707], ["Ga", 0.5215, 0.9978, 0.4682], ["Ga", 0.7921, 0.2642, 0.475], ["Ga", 0.473, 0.4698, 0.4698], ["Ga", 0.8006, 0.7715, 0.456], ["Sb", 0.1266, 0.3821, 0.4151], ["Sb", 0.3847, 0.1322, 0.4236], ["Sb", 0.1407, 0.871, 0.4245], ["Sb", 0.384, 0.6232, 0.4197], ["Sb", 0.635, 0.373, 0.4254], ["Sb", 0.8679, 0.131, 0.4164], ["Sb", 0.6387, 0.8743, 0.4191], ["Sb", 0.895, 0.6118, 0.4166], ["Ga", 0.0004, 0.2511, 0.3712], ["Ga", 0.254, 0.0028, 0.3755], ["Ga", 0.0119, 0.7528, 0.3736], ["Ga", 0.2551, 0.5099, 0.3711], ["Ga", 0.509, 0.2558, 0.3749], ["Ga", 0.75, 0.0025, 0.3704], ["Ga", 0.503, 0.7496, 0.3724], ["Ga", 0.7476, 0.5002, 0.3739], ["Sb", 0.125, 0.125, 0.3253], ["Sb", 0.375, 0.375, 0.3253], ["Sb", 0.125, 0.625, 0.3253], ["Sb", 0.375, 0.875, 0.3253], ["Sb", 0.625, 0.125, 0.3253], ["Sb", 0.875, 0.375, 0.3253], ["Sb", 0.625, 0.625, 0.3253], ["Sb", 0.875, 0.875, 0.3253], ["Ga", 0.0, 0.0, 0.2789], ["Ga", 0.25, 0.25, 0.2789], ["Ga", 0.0, 0.5, 0.2789], ["Ga", 0.25, 0.75, 0.2789], ["Ga", 0.5, 0.0, 0.2789], ["Ga", 0.75, 0.25, 0.2789], ["Ga", 0.5, 0.5, 0.2789], ["Ga", 0.75, 0.75, 0.2789], ["Sb", 0.125, 0.375, 0.2324], ["Sb", 0.375, 0.125, 0.2324], ["Sb", 0.125, 0.875, 0.2324], ["Sb", 0.375, 0.625, 0.2324], ["Sb", 0.625, 0.375, 0.2324], ["Sb", 0.875, 0.125, 0.2324], ["Sb", 0.625, 0.875, 0.2324], ["Sb", 0.875, 0.625, 0.2324], ["Ga", 0.0, 0.25, 0.1859], ["Ga", 0.25, 0.0, 0.1859], ["Ga", 0.0, 0.75, 0.1859], ["Ga", 0.25, 0.5, 0.1859], ["Ga", 0.5, 0.25, 0.1859], ["Ga", 0.75, 0.0, 0.1859], ["Ga", 0.5, 0.75, 0.1859], ["Ga", 0.75, 0.5, 0.1859], ["Sb", 0.125, 0.125, 0.1394], ["Sb", 0.375, 0.375, 0.1394], ["Sb", 0.125, 0.625, 0.1394], ["Sb", 0.375, 0.875, 0.1394], ["Sb", 0.625, 0.125, 0.1394], ["Sb", 0.875, 0.375, 0.1394], ["Sb", 0.625, 0.625, 0.1394], ["Sb", 0.875, 0.875, 0.1394], ["Ga", 0.9937, 0.0047, 0.0937], ["Ga", 0.2484, 0.2542, 0.0948], ["Ga", 0.997, 0.5033, 0.0915], ["Ga", 0.2534, 0.747, 0.094], ["Ga", 0.5117, 0.9897, 0.097], ["Ga", 0.748, 0.2541, 0.0917], ["Ga", 0.4977, 0.5052, 0.0885], ["Ga", 0.7465, 0.7503, 0.0903], ["Sb", 0.1325, 0.3822, 0.0459], ["Sb", 0.3972, 0.1337, 0.059], ["Sb", 0.1286, 0.8819, 0.0529], ["Sb", 0.375, 0.6431, 0.0407], ["Sb", 0.6402, 0.3889, 0.0405], ["Sb", 0.8663, 0.1226, 0.0453], ["Sb", 0.6142, 0.8746, 0.0422], ["Sb", 0.8677, 0.6227, 0.041], ["Ga", 0.972, 0.2825, 0.0112], ["Ga", 0.279, 0.0006, 0.0187], ["Ga", 0.0186, 0.7467, 0.0081], ["Ga", 0.215, 0.5435, 0.9996], ["Ga", 0.5242, 0.2351, 0.0063], ["Ga", 0.708, 0.0305, 0.9982], ["Ga", 0.4597, 0.8087, 0.9864], ["Ga", 0.8005, 0.4662, 0.9844], ["Al", 0.8092, 0.5931, 0.8109], ["O", 0.3094, 0.3452, 0.799], ["Al", 0.6409, 0.626, 0.5248], ["O", 0.0915, 0.6243, 0.9826], ["O", 0.156, 0.1914, 0.7801], ["Al", 0.8056, 0.1629, 0.7922], ["O", 0.4698, 0.4854, 0.8216], ["Al", 0.22, 0.2827, 0.6818], ["O", 0.5137, 0.1644, 0.7337], ["Al", 0.3136, 0.9636, 0.6656], ["N", 0.42, 0.5719, 0.676], ["N", 0.9182, 0.443, 0.7357], ["Al", 0.3035, 0.2098, 0.9537], ["Al", 0.8053, 0.6411, 0.9082], ["O", 0.2994, 0.3195, 0.5758], ["N", 0.8999, 0.3565, 0.9712], ["Al", 0.1387, 0.5497, 0.7946], ["O", 0.832, 0.0441, 0.8243], ["Al", 0.4922, 0.8086, 0.7727], ["Al", 0.7983, 0.3359, 0.8433], ["Al", 0.1135, 0.1222, 0.8895], ["Al", 0.652, 0.1667, 0.9229], ["Al", 0.6484, 0.9997, 0.5679], ["O", 0.1717, 0.7179, 0.9087], ["Al", 0.1699, 0.0912, 0.7388], ["O", 0.1744, 0.2136, 0.6381], ["O", 0.3997, 0.7291, 0.9405], ["Al", 0.408, 0.1822, 0.6965], ["Al", 0.5392, 0.8781, 0.6577], ["O", 0.2038, 0.9836, 0.6991], ["O", 0.0109, 0.7998, 0.9541], ["Al", 0.9074, 0.2847, 0.9227], ["Al", 0.0729, 0.7443, 0.8127], ["Al", 0.6359, 0.2537, 0.7265], ["O", 0.9961, 0.1751, 0.9124], ["Al", 0.1922, 0.3382, 0.6075], ["Al", 0.3698, 0.4694, 0.7764], ["O", 0.7537, 0.9928, 0.9449], ["Al", 0.3168, 0.92, 0.7994], ["Al", 0.3953, 0.953, 0.5315], ["Al", 0.8569, 0.6208, 0.5323], ["O", 0.9127, 0.2271, 0.5709], ["O", 0.7197, 0.2385, 0.5204], ["O", 0.6343, 0.2101, 0.6674], ["Al", 0.9553, 0.393, 0.7838], ["Al", 0.4661, 0.3562, 0.9228], ["O", 0.2276, 0.9709, 0.6202], ["O", 0.9118, 0.7414, 0.5505], ["Al", 0.6923, 0.6747, 0.7553], ["O", 0.6868, 0.426, 0.8495], ["Al", 0.6889, 0.03, 0.8439], ["O", 0.4005, 0.7983, 0.8138], ["O", 0.5211, 0.4904, 0.9095], ["O", 0.8076, 0.9242, 0.7508], ["Al", 0.906, 0.8304, 0.7608], ["O", 0.1039, 0.1259, 0.569], ["O", 0.9472, 0.6069, 0.906], ["Al", 0.3283, 0.281, 0.8463], ["Al", 0.476, 0.8112, 0.9055], ["Al", 0.1956, 0.0954, 0.8178], ["O", 0.5999, 0.3135, 0.7802], ["Al", 0.1009, 0.7152, 0.7133], ["O", 0.9624, 0.5241, 0.5216], ["Al", 0.3298, 0.455, 0.6829], ["Al", 0.9299, 0.5882, 0.7344], ["Al", 0.3729, 0.7114, 0.6953], ["O", 0.1796, 0.7516, 0.5824], ["O", 0.937, 0.3099, 0.4927], ["O", 0.4007, 0.932, 0.8973], ["O", 0.6861, 0.5555, 0.7869], ["Al", 0.0301, 0.7613, 0.5839], ["O", 0.3431, 0.625, 0.8716], ["Al", 0.9287, 0.7799, 0.6738], ["Al", 0.7278, 0.5008, 0.6048], ["Al", 0.2633, 0.3875, 0.5327], ["O", 0.9011, 0.4875, 0.8226], ["O", 0.2659, 0.5261, 0.9457], ["O", 0.7848, 0.8, 0.6784], ["Al", 0.4319, 0.0684, 0.872], ["O", 0.8036, 0.6024, 0.6349], ["O", 0.962, 0.4351, 0.6487], ["Al", 0.2188, 0.4088, 0.915], ["O", 0.6366, 0.3861, 0.7022], ["Al", 0.0567, 0.6747, 0.9323], ["O", 0.0222, 0.0784, 0.7214], ["N", 0.6039, 0.9485, 0.7028], ["O", 0.931, 0.2473, 0.6647], ["O", 0.3658, 0.1245, 0.916], ["O", 0.1609, 0.9955, 0.9165], ["O", 0.0671, 0.6136, 0.8362], ["O", 0.0236, 0.0341, 0.6481], ["N", 0.1999, 0.5156, 0.5474], ["Al", 0.108, 0.0128, 0.5367], ["Al", 0.2907, 0.6544, 0.9205], ["Al", 0.9485, 0.5737, 0.6412], ["Al", 0.9916, 0.5035, 0.869], ["N", 0.3508, 0.3797, 0.8876], ["Al", 0.9532, 0.9742, 0.8412], ["O", 0.9874, 0.8133, 0.6293], ["O", 0.5678, 0.856, 0.9442], ["Al", 0.4924, 0.6034, 0.6284], ["O", 0.7657, 0.9391, 0.5508], ["Al", 0.2653, 0.6404, 0.5594], ["O", 0.7963, 0.1833, 0.9203], ["Al", 0.557, 0.5139, 0.6997], ["O", 0.2789, 0.5791, 0.7963], ["Al", 0.6596, 0.7655, 0.8442], ["O", 0.4, 0.908, 0.4807], ["Al", 0.0657, 0.9588, 0.6927], ["O", 0.7453, 0.5189, 0.9311], ["N", 0.6005, 0.4978, 0.6346], ["O", 0.8012, 0.0424, 0.6718], ["O", 0.7747, 0.7571, 0.9327], ["Al", 0.7494, 0.932, 0.7036], ["O", 0.1072, 0.3149, 0.7148], ["O", 0.6285, 0.7722, 0.7903], ["O", 0.1975, 0.2957, 0.9451], ["O", 0.107, 0.4472, 0.8882], ["O", 0.4971, 0.4869, 0.7493], ["O", 0.6959, 0.1259, 0.5926], ["Al", 0.8837, 0.0643, 0.9295], ["Al", 0.586, 0.4538, 0.7922], ["O", 0.768, 0.6657, 0.855], ["O", 0.4627, 0.7214, 0.7355], ["O", 0.9724, 0.8492, 0.8109], ["Al", 0.0281, 0.2238, 0.5318], ["Al", 0.4472, 0.7406, 0.5548], ["O", 0.2341, 0.7175, 0.7028], ["N", 0.9837, 0.643, 0.6874], ["O", 0.4222, 0.2903, 0.9676], ["O", 0.605, 0.3062, 0.9173], ["O", 0.6041, 0.0611, 0.7996], ["Al", 0.6536, 0.3496, 0.6494], ["O", 0.3501, 0.915, 0.9792], ["Al", 0.8851, 0.8802, 0.5363], ["O", 0.6601, 0.6235, 0.7076], ["O", 0.8877, 0.3752, 0.8832], ["Al", 0.305, 0.9943, 0.9343], ["O", 0.2136, 0.1958, 0.8601], ["Al", 0.7005, 0.8715, 0.9231], ["N", 0.8452, 0.6844, 0.7663], ["O", 0.2472, 0.9686, 0.5387], ["O", 0.2035, 0.7939, 0.818], ["O", 0.0979, 0.4144, 0.7905], ["O", 0.396, 0.8423, 0.6663], ["Al", 0.5462, 0.0254, 0.746], ["O", 0.0732, 0.654, 0.7633], ["O", 0.7488, 0.1791, 0.7452], ["O", 0.577, 0.7339, 0.6422], ["O", 0.5834, 0.7376, 0.5473], ["O", 0.3965, 0.6417, 0.5904], ["Al", 0.7037, 0.6847, 0.6612], ["O", 0.3516, 0.3827, 0.4886], ["O", 0.4543, 0.2021, 0.8428], ["N", 0.008, 0.8399, 0.7174], ["O", 0.2765, 0.4383, 0.7343], ["O", 0.4019, 0.8713, 0.5762], ["O", 0.2054, 0.9934, 0.7775], ["O", 0.5926, 0.0797, 0.884], ["O", 0.0568, 0.3664, 0.5848], ["O", 0.3281, 0.0299, 0.8346], ["Al", 0.7665, 0.2368, 0.5697], ["O", 0.603, 0.9654, 0.62], ["O", 0.5448, 0.534, 0.51], ["Al", 0.4229, 0.506, 0.8698], ["Al", 0.9811, 0.3638, 0.6951], ["O", 0.0147, 0.605, 0.5954], ["O", 0.161, 0.2887, 0.5103], ["O", 0.3797, 0.3154, 0.6789], ["O", 0.9374, 0.9587, 0.8945], ["O", 0.759, 0.6726, 0.4966], ["O", 0.0337, 0.0859, 0.4999], ["Al", 0.1947, 0.3248, 0.7624], ["O", 0.2152, 0.4143, 0.6529], ["O", 0.251, 0.0938, 0.9768], ["O", 0.2708, 0.1841, 0.7179], ["Al", 0.2559, 0.874, 0.5815], ["O", 0.8897, 0.8813, 0.4815], ["Al", 0.6723, 0.0831, 0.645], ["O", 0.7139, 0.209, 0.8357], ["Al", 0.0365, 0.9325, 0.936], ["Al", 0.9246, 0.3218, 0.6147], ["Al", 0.5755, 0.2046, 0.8134], ["O", 0.0259, 0.9043, 0.5529], ["O", 0.5491, 0.7325, 0.8724], ["Al", 0.9298, 0.1113, 0.679], ["O", 0.6125, 0.1392, 0.9749], ["O", 0.9688, 0.0197, 0.9689], ["Al", 0.6542, 0.4415, 0.9007], ["O", 0.8877, 0.2792, 0.8048], ["O", 0.0715, 0.0545, 0.843], ["Al", 0.1325, 0.0868, 0.6187], ["N", 0.7682, 0.3538, 0.6094], ["O", 0.4386, 0.9431, 0.7652], ["Al", 0.3077, 0.6964, 0.8264], ["O", 0.7434, 0.5595, 0.557], ["N", 0.3299, 0.7245, 0.5213], ["O", 0.4081, 0.0663, 0.6673], ["O", 0.5319, 0.011, 0.5297], ["Al", 0.0621, 0.5017, 0.562], ["O", 0.6993, 0.8947, 0.8661]]}, "structure_after_r2scan": {"lattice_angstrom": [[12.272, 0.0, 0.0], [0.0, 12.272, 0.0], [0.0, 0.0, 33.006]], "sites_fractional": [["Ga", 0.9754, 0.9863, 0.4567], ["Ga", 0.2504, 0.2677, 0.4622], ["Ga", 0.9782, 0.4399, 0.4706], ["Ga", 0.3035, 0.77, 0.4689], ["Ga", 0.5139, 0.9886, 0.4677], ["Ga", 0.7876, 0.2582, 0.4735], ["Ga", 0.4653, 0.463, 0.4689], ["Ga", 0.795, 0.7647, 0.4552], ["Sb", 0.123, 0.3767, 0.4147], ["Sb", 0.3847, 0.1279, 0.4238], ["Sb", 0.1366, 0.8697, 0.424], ["Sb", 0.3801, 0.6187, 0.419], ["Sb", 0.6323, 0.3709, 0.4256], ["Sb", 0.8647, 0.1258, 0.4153], ["Sb", 0.635, 0.8702, 0.4187], ["Sb", 0.8932, 0.608, 0.4163], ["Ga", 0.9974, 0.2473, 0.3708], ["Ga", 0.2529, 0.0014, 0.3754], ["Ga", 0.0106, 0.7509, 0.3734], ["Ga", 0.2515, 0.5064, 0.3709], ["Ga", 0.5077, 0.2538, 0.3748], ["Ga", 0.7461, 0.9988, 0.3699], ["Ga", 0.5, 0.746, 0.3723], ["Ga", 0.7449, 0.4983, 0.3738], ["Sb", 0.125, 0.125, 0.3253], ["Sb", 0.375, 0.375, 0.3253], ["Sb", 0.125, 0.625, 0.3253], ["Sb", 0.375, 0.875, 0.3253], ["Sb", 0.625, 0.125, 0.3253], ["Sb", 0.875, 0.375, 0.3253], ["Sb", 0.625, 0.625, 0.3253], ["Sb", 0.875, 0.875, 0.3253], ["Ga", 0.0, 0.0, 0.2789], ["Ga", 0.25, 0.25, 0.2789], ["Ga", 0.0, 0.5, 0.2789], ["Ga", 0.25, 0.75, 0.2789], ["Ga", 0.5, 0.0, 0.2789], ["Ga", 0.75, 0.25, 0.2789], ["Ga", 0.5, 0.5, 0.2789], ["Ga", 0.75, 0.75, 0.2789], ["Sb", 0.125, 0.375, 0.2324], ["Sb", 0.375, 0.125, 0.2324], ["Sb", 0.125, 0.875, 0.2324], ["Sb", 0.375, 0.625, 0.2324], ["Sb", 0.625, 0.375, 0.2324], ["Sb", 0.875, 0.125, 0.2324], ["Sb", 0.625, 0.875, 0.2324], ["Sb", 0.875, 0.625, 0.2324], ["Ga", 0.0, 0.25, 0.1859], ["Ga", 0.25, 0.0, 0.1859], ["Ga", 0.0, 0.75, 0.1859], ["Ga", 0.25, 0.5, 0.1859], ["Ga", 0.5, 0.25, 0.1859], ["Ga", 0.75, 0.0, 0.1859], ["Ga", 0.5, 0.75, 0.1859], ["Ga", 0.75, 0.5, 0.1859], ["Sb", 0.125, 0.125, 0.1394], ["Sb", 0.375, 0.375, 0.1394], ["Sb", 0.125, 0.625, 0.1394], ["Sb", 0.375, 0.875, 0.1394], ["Sb", 0.625, 0.125, 0.1394], ["Sb", 0.875, 0.375, 0.1394], ["Sb", 0.625, 0.625, 0.1394], ["Sb", 0.875, 0.875, 0.1394], ["Ga", 0.9922, 0.0039, 0.0932], ["Ga", 0.2484, 0.254, 0.0946], ["Ga", 0.9952, 0.5031, 0.0914], ["Ga", 0.2527, 0.7465, 0.0936], ["Ga", 0.5122, 0.9891, 0.0967], ["Ga", 0.7491, 0.2518, 0.0907], ["Ga", 0.498, 0.5043, 0.088], ["Ga", 0.7452, 0.7489, 0.0896], ["Sb", 0.1264, 0.3772, 0.0455], ["Sb", 0.3903, 0.1267, 0.0581], ["Sb", 0.1217, 0.8748, 0.0516], ["Sb", 0.3682, 0.6354, 0.039], ["Sb", 0.6335, 0.3811, 0.0388], ["Sb", 0.8624, 0.1164, 0.0429], ["Sb", 0.6082, 0.8681, 0.0413], ["Sb", 0.8609, 0.6141, 0.0399], ["Ga", 0.9682, 0.2765, 0.0091], ["Ga", 0.273, 0.9914, 0.0182], ["Ga", 0.0119, 0.7362, 0.0075], ["Ga", 0.2067, 0.5329, 0.9982], ["Ga", 0.5155, 0.2256, 0.0051], ["Ga", 0.7015, 0.0218, 0.9973], ["Ga", 0.4486, 0.7949, 0.9853], ["Ga", 0.791, 0.454, 0.9825], ["Al", 0.7941, 0.5774, 0.8096], ["O", 0.2943, 0.3288, 0.7975], ["Al", 0.6323, 0.6201, 0.5234], ["O", 0.0836, 0.614, 0.9814], ["O", 0.1408, 0.1749, 0.7784], ["Al", 0.7922, 0.1467, 0.7899], ["O", 0.4553, 0.4676, 0.8198], ["Al", 0.2063, 0.2695, 0.681], ["O", 0.5003, 0.1481, 0.7312], ["Al", 0.2997, 0.9486, 0.6636], ["N", 0.4064, 0.557, 0.674], ["N", 0.9033, 0.4281, 0.7337], ["Al", 0.2919, 0.1981, 0.9527], ["Al", 0.7926, 0.6277, 0.9066], ["O", 0.2899, 0.3154, 0.575], ["N", 0.8919, 0.3464, 0.969], ["Al", 0.1248, 0.5342, 0.7931], ["O", 0.8193, 0.0288, 0.8224], ["Al", 0.4784, 0.7932, 0.7711], ["Al", 0.7838, 0.3167, 0.8423], ["Al", 0.1005, 0.106, 0.8878], ["Al", 0.64, 0.152, 0.9217], ["Al", 0.6374, 0.9851, 0.5662], ["O", 0.1572, 0.7023, 0.9058], ["Al", 0.1557, 0.0757, 0.7371], ["O", 0.1631, 0.2006, 0.6368], ["O", 0.3836, 0.718, 0.9386], ["Al", 0.3933, 0.167, 0.6947], ["Al", 0.5263, 0.8635, 0.656], ["O", 0.1894, 0.9684, 0.6969], ["O", 0.0007, 0.7871, 0.9532], ["Al", 0.8968, 0.272, 0.921], ["Al", 0.0589, 0.7286, 0.8118], ["Al", 0.6222, 0.238, 0.7243], ["O", 0.9839, 0.1608, 0.9104], ["Al", 0.181, 0.3242, 0.6063], ["Al", 0.3555, 0.4524, 0.7749], ["O", 0.74, 0.982, 0.9431], ["Al", 0.3031, 0.9044, 0.7977], ["Al", 0.3843, 0.9424, 0.53], ["Al", 0.8469, 0.6116, 0.5313], ["O", 0.9014, 0.2162, 0.5687], ["O", 0.7113, 0.2272, 0.5176], ["O", 0.6224, 0.1958, 0.6648], ["Al", 0.9402, 0.3789, 0.7823], ["Al", 0.4543, 0.3418, 0.9211], ["O", 0.2141, 0.9578, 0.6182], ["O", 0.9041, 0.732, 0.5489], ["Al", 0.6772, 0.6586, 0.7539], ["O", 0.6739, 0.4085, 0.8475], ["Al", 0.6754, 0.0164, 0.8425], ["O", 0.3861, 0.7822, 0.8117], ["O", 0.5085, 0.4754, 0.9072], ["O", 0.7947, 0.9101, 0.749], ["Al", 0.8911, 0.815, 0.7595], ["O", 0.095, 0.1169, 0.568], ["O", 0.9347, 0.5931, 0.9045], ["Al", 0.314, 0.2655, 0.8451], ["Al", 0.4627, 0.7985, 0.9044], ["Al", 0.1823, 0.0791, 0.816], ["O", 0.5856, 0.2967, 0.7781], ["Al", 0.0868, 0.7002, 0.7121], ["O", 0.9511, 0.5144, 0.5203], ["Al", 0.3165, 0.4403, 0.6816], ["Al", 0.9151, 0.5734, 0.733], ["Al", 0.3589, 0.6964, 0.6936], ["O", 0.1679, 0.7399, 0.58], ["O", 0.9319, 0.303, 0.491], ["O", 0.3889, 0.9203, 0.8963], ["O", 0.6715, 0.5389, 0.785], ["Al", 0.0197, 0.7492, 0.5832], ["O", 0.3298, 0.6094, 0.8696], ["Al", 0.9153, 0.7648, 0.6724], ["Al", 0.7144, 0.4873, 0.6027], ["Al", 0.254, 0.3798, 0.5312], ["O", 0.8898, 0.4758, 0.8206], ["O", 0.2543, 0.5136, 0.9439], ["O", 0.7716, 0.7853, 0.6766], ["Al", 0.418, 0.0542, 0.8707], ["O", 0.7902, 0.5873, 0.6338], ["O", 0.9501, 0.4198, 0.6465], ["Al", 0.2055, 0.3954, 0.9142], ["O", 0.6225, 0.3707, 0.7001], ["Al", 0.0441, 0.6617, 0.9311], ["O", 0.0083, 0.0629, 0.7195], ["N", 0.5895, 0.9308, 0.7016], ["O", 0.917, 0.2325, 0.6629], ["O", 0.3524, 0.113, 0.9143], ["O", 0.1484, 0.982, 0.9156], ["O", 0.0556, 0.598, 0.8349], ["O", 0.0102, 0.0215, 0.6462], ["N", 0.1871, 0.5078, 0.5432], ["Al", 0.0983, 0.0046, 0.5354], ["Al", 0.277, 0.6414, 0.9184], ["Al", 0.9351, 0.5585, 0.6398], ["Al", 0.979, 0.489, 0.8677], ["N", 0.3372, 0.3645, 0.8862], ["Al", 0.9396, 0.9585, 0.8399], ["O", 0.9773, 0.8006, 0.6288], ["O", 0.5555, 0.8406, 0.9431], ["Al", 0.4794, 0.5883, 0.6266], ["O", 0.7549, 0.9256, 0.5486], ["Al", 0.2545, 0.6303, 0.5565], ["O", 0.7844, 0.1712, 0.9183], ["Al", 0.5429, 0.4982, 0.6982], ["O", 0.2652, 0.5633, 0.7943], ["Al", 0.6461, 0.7521, 0.8429], ["O", 0.3906, 0.901, 0.4787], ["Al", 0.0513, 0.943, 0.6906], ["O", 0.733, 0.5052, 0.929], ["N", 0.5869, 0.4821, 0.6323], ["O", 0.7874, 0.0271, 0.6698], ["O", 0.7625, 0.7443, 0.9307], ["Al", 0.7351, 0.9173, 0.7021], ["O", 0.0921, 0.2994, 0.7133], ["O", 0.6139, 0.7563, 0.7888], ["O", 0.1854, 0.2846, 0.9454], ["O", 0.0938, 0.4303, 0.8865], ["O", 0.4824, 0.4702, 0.7475], ["O", 0.6858, 0.1116, 0.5901], ["Al", 0.8711, 0.0518, 0.9279], ["Al", 0.5719, 0.4367, 0.7906], ["O", 0.753, 0.651, 0.8534], ["O", 0.4494, 0.7075, 0.7333], ["O", 0.9581, 0.8332, 0.8097], ["Al", 0.021, 0.217, 0.5311], ["Al", 0.4369, 0.7304, 0.5533], ["O", 0.2197, 0.7016, 0.7004], ["N", 0.9702, 0.6277, 0.6859], ["O", 0.4117, 0.2778, 0.9662], ["O", 0.5926, 0.2914, 0.9154], ["O", 0.5901, 0.0452, 0.7978], ["Al", 0.6407, 0.3358, 0.6474], ["O", 0.3423, 0.9049, 0.9785], ["Al", 0.8775, 0.8712, 0.5352], ["O", 0.6464, 0.6075, 0.7059], ["O", 0.8753, 0.36, 0.8807], ["Al", 0.2934, 0.983, 0.9339], ["O", 0.1995, 0.1799, 0.8582], ["Al", 0.6879, 0.8587, 0.9222], ["N", 0.8296, 0.6693, 0.7647], ["O", 0.2363, 0.957, 0.5364], ["O", 0.1896, 0.7786, 0.8156], ["O", 0.0832, 0.3991, 0.7888], ["O", 0.3825, 0.8275, 0.6641], ["Al", 0.5321, 0.0093, 0.7444], ["O", 0.0586, 0.6385, 0.7619], ["O", 0.7357, 0.1636, 0.7428], ["O", 0.5645, 0.719, 0.6402], ["O", 0.5725, 0.7331, 0.5441], ["O", 0.3865, 0.6294, 0.5879], ["Al", 0.6905, 0.6701, 0.6599], ["O", 0.3446, 0.3753, 0.4874], ["O", 0.44, 0.1869, 0.8408], ["N", 0.9938, 0.8248, 0.716], ["O", 0.2623, 0.4212, 0.7326], ["O", 0.3898, 0.8608, 0.5745], ["O", 0.1929, 0.9781, 0.7754], ["O", 0.5796, 0.0664, 0.8825], ["O", 0.0476, 0.3533, 0.5819], ["O", 0.3145, 0.0142, 0.833], ["Al", 0.7547, 0.2237, 0.5672], ["O", 0.5919, 0.9515, 0.6184], ["O", 0.5371, 0.5267, 0.5091], ["Al", 0.4091, 0.4906, 0.8681], ["Al", 0.9666, 0.3491, 0.6934], ["O", 0.0022, 0.5923, 0.5943], ["O", 0.1555, 0.2781, 0.5086], ["O", 0.3659, 0.3003, 0.6772], ["O", 0.925, 0.9451, 0.8932], ["O", 0.751, 0.664, 0.495], ["O", 0.0248, 0.0789, 0.4989], ["Al", 0.1792, 0.3088, 0.7613], ["O", 0.2014, 0.4007, 0.6517], ["O", 0.2415, 0.0815, 0.9757], ["O", 0.2567, 0.1688, 0.7164], ["Al", 0.2437, 0.8626, 0.5792], ["O", 0.8842, 0.8743, 0.4804], ["Al", 0.6615, 0.0699, 0.6422], ["O", 0.7001, 0.1913, 0.8335], ["Al", 0.0239, 0.9197, 0.9353], ["Al", 0.9107, 0.3077, 0.613], ["Al", 0.5613, 0.1884, 0.8117], ["O", 0.0166, 0.8964, 0.5523], ["O", 0.5347, 0.7209, 0.8708], ["Al", 0.9156, 0.0967, 0.6774], ["O", 0.6039, 0.1289, 0.9742], ["O", 0.9545, 0.0071, 0.9675], ["Al", 0.642, 0.4265, 0.8989], ["O", 0.8719, 0.2648, 0.8026], ["O", 0.0589, 0.0371, 0.8414], ["Al", 0.12, 0.0742, 0.6176], ["N", 0.7549, 0.3403, 0.6071], ["O", 0.4241, 0.9275, 0.7634], ["Al", 0.2933, 0.6808, 0.8247], ["O", 0.7327, 0.5515, 0.5558], ["N", 0.321, 0.7154, 0.5192], ["O", 0.3927, 0.0523, 0.665], ["O", 0.5219, 0.9993, 0.5282], ["Al", 0.0516, 0.4907, 0.5604], ["O", 0.6859, 0.8814, 0.8648]]}, "definitions": "The barrier for holes is the channel's valence edge less the insulator's, and that for electrons is the insulator's conduction edge less the channel's. By our own rule, the glass's valence edge passes over one filled level for every 20 anions, which in oxides usually puts it 0.2 to 0.7 eV under the highest, and with nitrogen can put it further. Its conduction edge passes over up to as many empty levels that are spread over fewer than ten atoms.", "run_times": ["r²SCAN and HSE06 on the channel's crystal in our DFT code (8 atoms): 64 s on 16 vCPUs (AMD EPYC).", "melt, quench and vibrations of the glass with PET-MAD, 6 runs (124 atoms): 1,336 to 3,092 s each on 4 vCPUs (AMD EPYC, Intel Xeon).", "r²SCAN relaxation of the glass in our DFT code, 6 runs (124 atoms): 96 to 401 s each on 16 vCPUs (AMD EPYC, Intel Xeon).", "levels of the glass in our DFT code, once with HSE06 and twice with dielectric-dependent PBE0, 6 runs (124 atoms): 102 to 258 s each on 16 vCPUs (AMD EPYC, Intel Xeon).", "melt and quench of the insulator on the channel with PET-MAD, 10 runs (289 atoms): 699 to 4,412 s each on 16 vCPUs (AMD EPYC, Intel Xeon).", "r²SCAN relaxation of the stack in our DFT code, 10 runs (289 atoms): 236 to 620 s each on 16 vCPUs (AMD EPYC, Intel Xeon)."]}